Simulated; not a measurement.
{"formula": "CaFe4O6", "space_group": "Cmcm", "property": "quasiparticle band gap", "method": {"name": "G₀W₀ from HSE06, without phonons or spin–orbit coupling", "program": "VASP 6.6.1", "known_error": "In our tests on 15 magnetic insulators of 3d metals, G₀W₀ from HSE06 was within 0.45 eV of the measured gap, mostly an optical one, in five of divalent manganese, and 0.8 to 1.8 eV too wide in the others, but in one more, which r²SCAN leaves nearly without a gap, it was 1.1 eV too narrow."}, "notes": ["The d orbitals of Fe are filled as in the ground state, but neither HSE06 nor G₀W₀ has a U.", "VASP gives the quasiparticle levels, in the ground state's magnetic order, and our own scripts extrapolate them in k-points and basis and interpolate them between k-points.", "The remaining notes are on the crystal's structure and ground state.", "In our tests on oxides, the gap in r²SCAN with a U missed measured ones by 0.5 eV on average, and was about as often too wide as too narrow.", "r²SCAN+U can choose the wrong magnetic order, or give one to a crystal that really has none."], "caution": "The crystal's structure or ground state is in some doubt; see the notes after the results.", "values": {"band_gap_eV": null, "numerical_error_eV": 0.38}, "structure": {"cell": {"a": 3.057, "b": 10.132, "c": 15.07}, "sites": [["Ca", "4c", 0, 0.163, 0.25], ["Fe", "8f", 0, 0.0905, 0.633], ["Fe", "8f", 0, 0.3609, 0.5439], ["O", "4a", 0, 0, 0], ["O", "4c", 0, 0.8326, 0.25], ["O", "8f", 0, 0.2888, 0.085], ["O", "8f", 0, 0.4591, 0.657]], "relaxed_in": "r²SCAN+U (U = 2.5 eV on Fe)", "starting_structure": "a measured one from the Crystallography Open Database"}, "ground_state": {"method": "r²SCAN+U", "program": "our DFT code", "energy_above_hull_meV_per_atom": 22, "band_gap_eV": 1.0, "magnetic_order": "antiferromagnetic"}, "notes_on_the_results": {"notes": ["The gap is roughly 1.4 eV, but its numerical error is too large for it to be given as a value.", "By their charge within the atoms' spheres, at the nearest k-points that were calculated, the states at the top are 83% Fe d, and those at the bottom 81% Fe d. In these runs HSE06's own gap is 1.48 eV. The electrons' permittivity ε∞, in the RPA on HSE06's orbitals, is 4.7 on the finest mesh. The quasiparticles' weights Z are 0.67 at the top and 0.68 at the bottom.", "Convergence: meshes of 3 and 6 k-points, with the screening and the empty bands cut off at 100 eV, put the two edge states 1.68 eV apart. Extrapolating the mesh changes that by −0.01 eV, and extrapolating the basis by −0.29 eV. These steps are numerical, and only their sum is G₀W₀'s gap. The basis's effect was found by G₀W₀ from r²SCAN+U on a coarse mesh, in the chemical cell with parallel spins, with cutoffs of up to 350 eV, and carried to these states by a fit on their orbitals. The gap's numerical error is about ±0.38 eV, mostly from interpolating between the mesh's k-points.", "The remaining notes are on the crystal's structure and ground state.", "The lowest calculated mixture of competing phases rests on the fitted energy of Fe, with which that metal's compounds are usually off by 0.1 eV for each of its atoms, and seldom by over 0.3. Alloys and other metal-rich compounds of Fe are left out in r²SCAN+U, and one of them might lower the mixture.", "In its magnetic order, a distortion shifts atoms by up to 0.02 Å, which is averaged out in the structure that is given."]}, "run_times": {"this_property": ["Our DFT code, r²SCAN+U single point with band energies (44 atoms, 80 k-points, bands at 3 k-points, spin-polarised): 43 s on 16 vCPUs (AMD EPYC)."]}}